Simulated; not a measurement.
{"formula": "Sc2MoO6", "space_group": "P4_2/mnm", "property": "shifts of the vibrations at Γ with pressure", "method": {"name": "harmonic modes at Γ, from force constants by perturbation theory in r²SCAN, in cells with 2% less and more volume, with the shape and atoms relaxed", "program": "The DFT code, with our own scripts for the modes and their slopes", "known_error": "In our tests on 14 insulators without moments, half of 62 measured slopes, all under 10 cm⁻¹ per GPa, were met within 0.4, and nine in ten within 1.1."}, "notes": ["A Grüneisen parameter is −d ln ν/d ln V, and a slope is that times the frequency over the bulk modulus, both at zero pressure and 0 K.", "Under 50 cm⁻¹ neither a Grüneisen parameter nor a slope counts as a value, since a small error in the forces can change them much.", "In our tests, two codes' Grüneisen parameters differed by up to 0.15 for lines above 170 cm⁻¹, and mostly by up to 0.4 for those from 90 to 150, and none under 90 was compared. For a line near 90 cm⁻¹ that pressure softens fast, they were −5.9 and −4.4.", "Polar modes are taken at their transverse frequencies.", "The remaining notes are on the crystal's structure and ground state.", "The gap in r²SCAN is typically 20 to 30% too narrow, by our tests."], "caution": "Some of these results are doubtful; see the notes after them.", "values": {"highest_mode_slope_cm-1_per_GPa": 5.0, "highest_mode_gruneisen_parameter": 1.16, "least_gruneisen_parameter_of_modes_from_50_cm-1": -6.7, "modes": [{"frequency_cm-1": 42, "symmetry": "Eu", "allowed_in": "infrared", "gruneisen_parameter": null, "slope_cm-1_per_GPa": null, "kinetic_energy_and_motion": "Mo 56%, Sc 43%"}, {"frequency_cm-1": 124, "symmetry": "B1g", "allowed_in": "Raman", "gruneisen_parameter": -6.7, "slope_cm-1_per_GPa": -4.3, "kinetic_energy_and_motion": "O 100%"}, {"frequency_cm-1": 139, "symmetry": "Eg", "allowed_in": "Raman", "gruneisen_parameter": -1.3, "slope_cm-1_per_GPa": -0.9, "kinetic_energy_and_motion": "Sc 87%"}, {"frequency_cm-1": 153, "symmetry": "B1u", "allowed_in": "neither Raman nor infrared", "gruneisen_parameter": 0.4, "slope_cm-1_per_GPa": 0.3, "kinetic_energy_and_motion": "Sc 53%, Mo 38%"}, {"frequency_cm-1": 175, "symmetry": "Eu", "allowed_in": "infrared", "gruneisen_parameter": 1.8, "slope_cm-1_per_GPa": 1.6, "kinetic_energy_and_motion": "O 75%, Sc 19%"}, {"frequency_cm-1": 183, "symmetry": "A2g", "allowed_in": "neither Raman nor infrared", "gruneisen_parameter": -2.22, "slope_cm-1_per_GPa": -2.1, "kinetic_energy_and_motion": "O 100%"}, {"frequency_cm-1": 210, "symmetry": "A1u", "allowed_in": "neither Raman nor infrared", "gruneisen_parameter": -1.51, "slope_cm-1_per_GPa": -1.6, "kinetic_energy_and_motion": "O 100%"}, {"frequency_cm-1": 243, "symmetry": "Eg", "allowed_in": "Raman", "gruneisen_parameter": 1.42, "slope_cm-1_per_GPa": 1.8, "kinetic_energy_and_motion": "Sc 59%, O 41%"}, {"frequency_cm-1": 256, "symmetry": "Eu", "allowed_in": "infrared", "gruneisen_parameter": 1.57, "slope_cm-1_per_GPa": 2.1, "kinetic_energy_and_motion": "O 70%, Sc 27%"}, {"frequency_cm-1": 265, "symmetry": "A2u", "allowed_in": "infrared", "gruneisen_parameter": 4.01, "slope_cm-1_per_GPa": 5.5, "kinetic_energy_and_motion": "O 60%, Sc 37%"}, {"frequency_cm-1": 277, "symmetry": "B1u", "allowed_in": "neither Raman nor infrared", "gruneisen_parameter": 1.39, "slope_cm-1_per_GPa": 2.0, "kinetic_energy_and_motion": "Mo 37%, Sc 32%, O 31%"}, {"frequency_cm-1": 283, "symmetry": "Eg", "allowed_in": "Raman", "gruneisen_parameter": 1.55, "slope_cm-1_per_GPa": 2.3, "kinetic_energy_and_motion": "O 63%, Sc 37%"}, {"frequency_cm-1": 297, "symmetry": "Eu", "allowed_in": "infrared", "gruneisen_parameter": 0.91, "slope_cm-1_per_GPa": 1.4, "kinetic_energy_and_motion": "Mo 61%, Sc 21%, O 18%"}, {"frequency_cm-1": 304, "symmetry": "B2u", "allowed_in": "neither Raman nor infrared", "gruneisen_parameter": -0.17, "slope_cm-1_per_GPa": -0.3, "kinetic_energy_and_motion": "O 100%"}, {"frequency_cm-1": 331, "symmetry": "A1g", "allowed_in": "Raman", "gruneisen_parameter": 2.06, "slope_cm-1_per_GPa": 3.5, "kinetic_energy_and_motion": "Sc 95%"}, {"frequency_cm-1": 358, "symmetry": "B2g", "allowed_in": "Raman", "gruneisen_parameter": 1.05, "slope_cm-1_per_GPa": 1.9, "kinetic_energy_and_motion": "Sc 78%, O 22%"}, {"frequency_cm-1": 360, "symmetry": "Eu", "allowed_in": "infrared", "gruneisen_parameter": 1.47, "slope_cm-1_per_GPa": 2.7, "kinetic_energy_and_motion": "Sc 38%, O 36%, Mo 27%"}, {"frequency_cm-1": 371, "symmetry": "A2u", "allowed_in": "infrared", "gruneisen_parameter": 0.56, "slope_cm-1_per_GPa": 1.1, "kinetic_energy_and_motion": "Mo 61%, Sc 30%"}, {"frequency_cm-1": 393, "symmetry": "B1u", "allowed_in": "neither Raman nor infrared", "gruneisen_parameter": 2.49, "slope_cm-1_per_GPa": 5.0, "kinetic_energy_and_motion": "O 90%"}, {"frequency_cm-1": 393, "symmetry": "Eg", "allowed_in": "Raman", "gruneisen_parameter": 2.71, "slope_cm-1_per_GPa": 5.5, "kinetic_energy_and_motion": "O 85%"}, {"frequency_cm-1": 398, "symmetry": "B1g", "allowed_in": "Raman", "gruneisen_parameter": 0.08, "slope_cm-1_per_GPa": 0.2, "kinetic_energy_and_motion": "O 100%"}, {"frequency_cm-1": 408, "symmetry": "Eu", "allowed_in": "infrared", "gruneisen_parameter": 2.28, "slope_cm-1_per_GPa": 4.8, "kinetic_energy_and_motion": "O 90%"}, {"frequency_cm-1": 422, "symmetry": "A2g", "allowed_in": "neither Raman nor infrared", "gruneisen_parameter": 0.19, "slope_cm-1_per_GPa": 0.4, "kinetic_energy_and_motion": "O 100%"}, {"frequency_cm-1": 443, "symmetry": "Eg", "allowed_in": "Raman", "gruneisen_parameter": 1.34, "slope_cm-1_per_GPa": 3.1, "kinetic_energy_and_motion": "O 98%"}, {"frequency_cm-1": 475, "symmetry": "A2u", "allowed_in": "infrared", "gruneisen_parameter": 1.38, "slope_cm-1_per_GPa": 3.4, "kinetic_energy_and_motion": "O 98%"}, {"frequency_cm-1": 476, "symmetry": "Eu", "allowed_in": "infrared", "gruneisen_parameter": 2.34, "slope_cm-1_per_GPa": 5.7, "kinetic_energy_and_motion": "O 96%; stretches Mo–O"}, {"frequency_cm-1": 501, "symmetry": "Eu", "allowed_in": "infrared", "gruneisen_parameter": 1.13, "slope_cm-1_per_GPa": 2.9, "kinetic_energy_and_motion": "O 81%; stretches Mo–O"}, {"frequency_cm-1": 505, "symmetry": "A1g", "allowed_in": "Raman", "gruneisen_parameter": 1.38, "slope_cm-1_per_GPa": 3.6, "kinetic_energy_and_motion": "O 99%"}, {"frequency_cm-1": 546, "symmetry": "B2g", "allowed_in": "Raman", "gruneisen_parameter": 2.3, "slope_cm-1_per_GPa": 6.5, "kinetic_energy_and_motion": "O 100%; stretches Mo–O"}, {"frequency_cm-1": 550, "symmetry": "B1u", "allowed_in": "neither Raman nor infrared", "gruneisen_parameter": 1.38, "slope_cm-1_per_GPa": 3.9, "kinetic_energy_and_motion": "O 89%"}, {"frequency_cm-1": 551, "symmetry": "Eg", "allowed_in": "Raman", "gruneisen_parameter": 1.51, "slope_cm-1_per_GPa": 4.3, "kinetic_energy_and_motion": "O 99%; stretches Mo–O"}, {"frequency_cm-1": 584, "symmetry": "A1g", "allowed_in": "Raman", "gruneisen_parameter": 1.94, "slope_cm-1_per_GPa": 5.8, "kinetic_energy_and_motion": "O 96%; stretches Mo–O"}, {"frequency_cm-1": 655, "symmetry": "B2g", "allowed_in": "Raman", "gruneisen_parameter": 1.07, "slope_cm-1_per_GPa": 3.6, "kinetic_energy_and_motion": "O 80%, Sc 20%"}, {"frequency_cm-1": 667, "symmetry": "A2u", "allowed_in": "infrared", "gruneisen_parameter": 1.65, "slope_cm-1_per_GPa": 5.7, "kinetic_energy_and_motion": "O 99%"}, {"frequency_cm-1": 761, "symmetry": "B1u", "allowed_in": "neither Raman nor infrared", "gruneisen_parameter": 1.06, "slope_cm-1_per_GPa": 4.2, "kinetic_energy_and_motion": "O 81%, Mo 15%; stretches Mo–O"}, {"frequency_cm-1": 812, "symmetry": "A1g", "allowed_in": "Raman", "gruneisen_parameter": 1.14, "slope_cm-1_per_GPa": 4.8, "kinetic_energy_and_motion": "O 100%; stretches Mo–O"}, {"frequency_cm-1": 831, "symmetry": "B2g", "allowed_in": "Raman", "gruneisen_parameter": 1.16, "slope_cm-1_per_GPa": 5.0, "kinetic_energy_and_motion": "O 98%; stretches Mo–O"}], "bulk_modulus_GPa": 194, "percent_change_of_axes_for_1_percent_of_volume": {"a": 0.39, "c": 0.22}}, "structure": {"cell": {"a": 4.752, "c": 9.309}, "sites": [["Sc", "4e", 0, 0, 0.3333], ["Mo", "2a", 0, 0, 0], ["O", "4f", 0.2875, 0.2875, 0], ["O", "8j", 0.3101, 0.3101, 0.3472]], "relaxed_in": "r²SCAN", "starting_structure": "a calculated one from the Alexandria database"}, "ground_state": {"method": "r²SCAN", "program": "dft", "energy_above_hull_meV_per_atom": 50, "magnetic_order": "none"}, "notes_on_the_results": {"notes": ["The line at 42 cm⁻¹ would turn imaginary within the range of volume, so its slope holds only close to the relaxed crystal.", "A separate calculation of its harmonic spectrum, by frozen waves, found no imaginary mode at its own wavevectors."]}, "run_times": {"this_property": ["r²SCAN relaxation in a fixed cell, 5 runs (18 atoms, 192 k-points): from 8 s (3 steps) to 15 s (5 steps) on 16 vCPUs (AMD EPYC), summing to 63 s.", "r²SCAN DFPT Γ-point phonons with their ground state, 3 runs (18 atoms, 64 k-points): 22 to 31 s each on 16 vCPUs (AMD EPYC), summing to 81 s.", "Together these used 38 vCPU-minutes."]}}